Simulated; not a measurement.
{"formula": "Ba2MgZn", "space_group": "P4/mmm", "property": "orbital make-up of the electronic states", "method": {"name": "r²SCAN, with Löwdin's projections of the states", "program": "our DFT code", "known_error": "In our tests on 61 crystals, our DFT code and VASP agreed within 0.05 eV on a centre and 1 point on a share nine times in ten, but another choice of orbitals often changes a share by 10 to 60% of itself, and typically moves a centre by 0.1 eV, or by 0.3 for an early metal's d and 0.7 for a metal's p."}, "notes": ["Our DFT code projects the states on free atoms' orbitals, made orthogonal by Löwdin's method, and our own script averages over energy, so counts and shares are approximate.", "A shell's centre is the mean energy of the middle 80% of its filled states, over all its element's atoms, and its marks are the means around their 10% and 90% points. Its count includes its share of the bonds, so a formally empty shell has one too.", "In our tests against measurement (in arXiv:1505.05245 and arXiv:2007.11150), r²SCAN put the d states of Zn and Cd 1.6 to 3.2 eV too high.", "Energies are from the Fermi level, and states are counted down to −17 eV. A shell may have gaps between its marks, so its centre is a mean and needn't be a level. Weight in a distant band can pull a mark far out, and the centre too.", "Densities of states are of both spins, and are converged to about 5%, except beside narrow peaks and in dips. Those at the Fermi level are averaged over about 0.1 eV, so beside a steep edge they take in its tail.", "The rest of the states lies in shells that aren't named, such as most elements' outer s, or in no orbital, as between the atoms. Most metals' empty p shells aren't projected on, so their neighbours' counts and shares take in part of that weight.", "The empty d shell of Ba is projected on for the shares, and not for the counts.", "The d shell of Ba is wide enough to take in part of the neighbours' states, so its weight at the Fermi level can be too high.", "These states are calculated without spin–orbit coupling, which would split Ba 5p."], "caution": "The crystal's structure or ground state is in some doubt; see the notes after the results.", "values": {"filled_shells": {"Ba 5p": {"electrons_per_atom": 6.0, "centre_eV": -14.18, "lower_mark_eV": -14.4, "upper_mark_eV": -14.0}, "Zn 3d": {"electrons_per_atom": 10.0, "centre_eV": -7.09, "lower_mark_eV": -7.1, "upper_mark_eV": -7.1}}, "states_at_the_fermi_level_per_eV_per_atom": 0.74, "mean_states_per_eV_per_atom_in_ranges_from_the_fermi_level": {"−1.5 to 0 eV": 0.66, "−0.3 to 0 eV": 0.96, "0 to 0.3 eV": 0.71, "0 to 1.5 eV": 0.73}, "shares_at_the_fermi_level_percent": {"Ba 5d": 65, "the rest": 35}, "states_at_the_fermi_level_per_eV_per_atom_of_its_element": {"Ba 5d": 0.96, "Zn 3d": 0.004}}, "structure": {"cell": {"a": 5.979, "c": 4.238}, "sites": [["Ba", "2e", 0, 0.5, 0.5], ["Mg", "1a", 0, 0, 0], ["Zn", "1c", 0.5, 0.5, 0]], "relaxed_in": "r²SCAN", "starting_structure": "a calculated one from the Alexandria database"}, "ground_state": {"method": "r²SCAN", "program": "our DFT code", "energy_above_hull_meV_per_atom": 66, "magnetic_order": "none"}, "notes_on_the_results": {"notes": ["Within 1.5 eV of the Fermi level the density of states, per eV and atom and averaged over about 0.1 eV, is highest (1.39) at +0.70 eV. It stays above half of that from −0.72 to +0.93 eV. Within 1.5 eV of the Fermi level it is lowest (0.084) at the lower end of that range.", "The remaining notes are on the crystal's structure and ground state.", "Another structure of this formula, one from Alexandria in space group P4/mmm too but with its atoms arranged differently, lies 30 meV per atom below the crystal."]}, "run_times": {"this_property": ["Our DFT code, r²SCAN single point with density of states, 2 runs (4 atoms, 324 k-points, 1,936-point k-mesh for the density of states): 32 to 80 s each on 4 vCPUs (Intel Xeon).", "Of these, the runs added for the analysis of the shells (methods run: r²SCAN) used 2.1 vCPU-minutes.", "Of these, the runs added for the analysis of the Fermi level (methods run: r²SCAN) used 5.3 vCPU-minutes.", "A calculation may also rest on runs that weren't added for it."]}}